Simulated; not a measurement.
{"material": "amorphous Zn₅₆Sn₃₄W₁₀ oxide", "family": "amorphous oxide semiconductors", "design": {"base": "Zn", "second": "Sn", "second_percent": 34, "third": "W", "third_percent": 10, "fourth": null, "fourth_percent": 0}, "nominal_atomic_percent": {"O": 60.63, "Sn": 13.39, "W": 3.94, "Zn": 22.05}, "method": "One cell of this glass, which learned potentials quenched from the melt and DFT then relaxed. One cell's values scatter about the glass's. Springs kept the hot anions from pairing. So fast a quench leaves more disorder than a real glass has, and the composition may really crystallise or unmix. VASP then calculated the cells in r²SCAN+rVV10 at one k-point, without spin. A cell counts as relaxed if no force is over 0.15 eV/Å. A learned potential proposes how the ions follow a strain or a field, and directions in which it slides are pinned. That can leave one cell's modulus a fifth too high. The moduli are Voigt's averages, an upper bound. Neighbours are counted within 1.32 times the cation's usual distance to its three nearest anions, and their means are over the cations. The mean bond length averages each kind of bond's median. The formation energy is from the elements' crystals and molecules, whose runs had their own cutoff and k-meshes, with no correction. The electrons' responses are plain r²SCAN's. ε∞ is from our DFT code, by perturbation theory on a 3×3×3 mesh, with the cells as VASP had relaxed them. The ions' part of κ is VASP's, with Born charges from a finite field at one k-point. The spectrum is VASP's, of independent electrons on a 3×3×3 mesh, with the empty bands raised by HSE06's shift. Tauc's line is fitted where α is 30,000 to 200,000 per cm, and no gap is given where it ends well below the cells' lowest transitions. The index is at 633 nm, from our DFT code's ε∞, with that spectrum's dispersion.", "check_against_measurements": {"summary": "Against measurements on dense films and bulk glasses of oxides and oxynitrides, this method's mean error, and its root-mean-square error in a change, were: density 1% low and 5% (45 cases); Young's modulus 18% low and 21% (29 cases); index 1% high and 3% (34 cases); dielectric constant κ 3% low and 37% (76 cases); Tauc gap 13% low and 23% (31 cases, and 1 with no value). Over amorphous materials of all sorts, they were 1% high and 2% for 50 bond lengths, and 1% high and 13% for 53 coordination numbers. No formation energy or thermal conductivity was compared. Those cases had ε∞ from VASP's finite field at one k-point, so the index and κ with our DFT code's ε∞ haven't been compared with measurements.", "properties": {"density": {"bar": "met", "least_change_taken_as_resolved": "12%"}, "Young's modulus": {"bar": "missed, with an error in a change of 21% (23% among films), against a bar of 11% and 64% for predicting no change", "least_change_taken_as_resolved": "26%"}, "refractive index": {"bar": "missed, with an error in a change of 4.1% among films, against a bar of 3.5% and 19% for predicting no change", "least_change_taken_as_resolved": "7%"}, "dielectric constant κ": {"bar": "missed, with an error in a change of 37% (45% among films), against a bar of 15% and 90% for predicting no change", "least_change_taken_as_resolved": "57%"}, "mean bond length": {"bar": "missed, with an error in a change of 2.7% among films, against a bar of 2% and 22% for predicting no change", "least_change_taken_as_resolved": "4%"}, "mean coordination number": {"bar": "missed, with an error in a change of 13% (15% among films), against a bar of 10% and 69% for predicting no change", "least_change_taken_as_resolved": "17%"}}}, "atoms_in_the_cell": {"O": 60, "Sn": 13, "W": 4, "Zn": 22}, "density_g_per_cm3": 6.245, "youngs_modulus_gpa": 100.313, "mean_coordination": 4.949, "mean_bond_length_angstrom": 2.019, "formation_energy_ev_per_atom": -1.746, "static_dielectric_constant": 15.004, "refractive_index": 2.1, "tauc_gap_ev": 2.96, "bulk_modulus_gpa": 103.059, "shear_modulus_gpa": 37.492, "electronic_dielectric_constant": 4.197, "hse06_gap_between_levels_at_gamma_ev": 2.547, "failures": [], "structure_from_the_learned_potential": {"cubic_cell_side_angstrom": 10.775, "positions_angstrom": {"O": [[7.87, 8.871, 4.444], [2.67, 10.672, 5.008], [10.25, 7.774, 8.934], [3.517, 6.333, 5.173], [4.37, 8.991, 10.761], [2.408, 8.345, 7.796], [3.805, 3.795, 8.349], [6.336, 4.514, 9.085], [1.791, 9.684, 10.066], [7.514, 7.069, 8.316], [5.677, 7.275, 3.393], [8.074, 7.442, 0.108], [10.071, 10.594, 4.521], [0.233, 4.376, 5.061], [5.644, 1.754, 8.73], [9.305, 6.587, 4.923], [4.265, 3.035, 5.546], [10.751, 5.821, 2.548], [1.533, 7.44, 0.453], [1.148, 8.033, 5.191], [7.015, 9.49, 1.838], [2.959, 5.38, 2.417], [3.188, 8.065, 3.021], [6.95, 9.417, 9.715], [7.67, 0.562, 5.983], [10.118, 8.481, 2.222], [8.056, 0.802, 3.004], [6.814, 1.247, 0.713], [0.567, 10.618, 7.223], [1.484, 3.464, 0.99], [1.123, 5.436, 7.517], [5.652, 2.304, 3.149], [9.519, 9.774, 10.297], [10.408, 5.304, 10.713], [8.25, 2.047, 9.358], [10.549, 2.374, 3.383], [3.642, 1.009, 7.251], [7.811, 3.883, 0.637], [2.462, 2.326, 3.066], [4.398, 6.885, 8.884], [8.031, 5.893, 2.776], [0.976, 0.293, 1.722], [6.289, 7.777, 6.009], [6.995, 5.173, 5.63], [4.096, 0.206, 1.85], [9.243, 4.571, 8.237], [1.683, 2.464, 6.601], [6.375, 2.878, 6.633], [2.627, 1.484, 9.787], [8.568, 9.451, 7.614], [5.463, 6.378, 0.683], [9.545, 2.24, 6.489], [9.988, 2.263, 0.875], [5.367, 10.333, 4.18], [0.435, 2.984, 8.935], [4.876, 3.618, 0.477], [5.175, 9.665, 7.25], [8.125, 3.341, 3.856], [5.232, 4.786, 3.284], [2.657, 5.245, 10.235]], "Sn": [[9.6, 3.488, 10.056], [0.173, 3.697, 6.932], [9.509, 4.838, 3.949], [4.646, 5.208, 9.929], [5.991, 0.442, 2.463], [8.891, 9.778, 3.061], [6.478, 9.778, 5.727], [2.911, 7.992, 9.801], [6.115, 3.565, 4.691], [1.426, 5.536, 1.08], [6.462, 2.799, 10.241], [7.331, 6.901, 4.565], [6.198, 8.265, 0.475]], "W": [[3.986, 6.548, 3.501], [4.579, 2.491, 7.386], [0.886, 2.038, 2.06], [8.489, 8.42, 9.077]], "Zn": [[8.303, 2.469, 1.96], [4.07, 3.322, 2.34], [0.687, 9.229, 8.463], [1.586, 1.237, 8.173], [0.076, 7.407, 3.844], [3.291, 0.108, 0.103], [3.349, 9.845, 6.716], [7.856, 1.948, 7.435], [9.283, 6.629, 1.311], [2.227, 3.329, 9.798], [9.059, 1.668, 4.656], [0.386, 9.314, 0.641], [1.881, 6.816, 6.453], [10.673, 5.943, 8.841], [0.934, 9.908, 5.27], [6.556, 5.132, 1.74], [2.591, 1.924, 5.023], [3.502, 9.972, 3.419], [7.48, 5.173, 7.587], [9.541, 0.043, 6.58], [8.131, 0.255, 10.462], [5.59, 7.835, 7.77]]}}, "structure_relaxed_by_dft": {"cubic_cell_side_angstrom": 10.754, "positions_angstrom": {"O": [[7.867, 8.859, 4.445], [2.668, 10.642, 4.993], [10.218, 7.759, 8.892], [3.533, 6.311, 5.161], [4.36, 8.965, 0.001], [2.417, 8.312, 7.773], [3.786, 3.807, 8.337], [6.334, 4.506, 9.074], [1.793, 9.677, 10.029], [7.485, 7.045, 8.301], [5.676, 7.278, 3.352], [8.05, 7.417, 0.098], [10.055, 10.574, 4.512], [0.251, 4.39, 5.072], [5.622, 1.761, 8.708], [9.293, 6.589, 4.92], [4.243, 3.034, 5.529], [10.747, 5.799, 2.558], [1.522, 7.436, 0.457], [1.166, 8.015, 5.193], [7.01, 9.469, 1.851], [2.964, 5.354, 2.397], [3.161, 8.039, 2.998], [6.934, 9.405, 9.715], [7.646, 0.583, 5.96], [10.097, 8.454, 2.214], [8.044, 0.808, 3.001], [6.785, 1.239, 0.709], [0.552, 10.598, 7.206], [1.472, 3.453, 0.973], [1.148, 5.41, 7.52], [5.647, 2.311, 3.135], [9.505, 9.75, 10.266], [10.381, 5.299, 10.703], [8.235, 2.043, 9.339], [10.524, 2.404, 3.384], [3.63, 0.987, 7.227], [7.803, 3.877, 0.627], [2.453, 2.323, 3.047], [4.392, 6.873, 8.875], [8.022, 5.889, 2.767], [0.944, 0.277, 1.732], [6.244, 7.749, 5.98], [6.993, 5.162, 5.614], [4.098, 0.198, 1.851], [9.232, 4.565, 8.223], [1.697, 2.455, 6.603], [6.341, 2.865, 6.615], [2.647, 1.491, 9.776], [8.5, 9.437, 7.587], [5.442, 6.36, 0.687], [9.527, 2.251, 6.48], [9.963, 2.247, 0.872], [5.363, 10.317, 4.186], [0.43, 2.953, 8.931], [4.865, 3.613, 0.48], [5.177, 9.648, 7.264], [8.105, 3.347, 3.853], [5.229, 4.792, 3.282], [2.65, 5.259, 10.218]], "Sn": [[9.575, 3.487, 10.041], [0.184, 3.685, 6.93], [9.502, 4.835, 3.954], [4.638, 5.194, 9.906], [5.985, 0.446, 2.47], [8.878, 9.763, 3.051], [6.476, 9.755, 5.737], [2.904, 7.978, 9.784], [6.102, 3.56, 4.68], [1.418, 5.526, 1.08], [6.444, 2.789, 10.219], [7.318, 6.895, 4.548], [6.186, 8.244, 0.496]], "W": [[3.99, 6.53, 3.479], [4.544, 2.485, 7.362], [0.868, 2.036, 2.049], [8.461, 8.399, 9.062]], "Zn": [[8.272, 2.472, 1.964], [4.053, 3.32, 2.328], [0.693, 9.197, 8.429], [1.576, 1.219, 8.182], [0.096, 7.402, 3.838], [3.31, 0.108, 0.099], [3.354, 9.807, 6.694], [7.832, 1.956, 7.421], [9.271, 6.625, 1.31], [2.225, 3.338, 9.763], [9.046, 1.67, 4.648], [0.39, 9.295, 0.633], [1.903, 6.775, 6.43], [10.662, 5.933, 8.828], [0.931, 9.891, 5.269], [6.549, 5.119, 1.73], [2.569, 1.914, 4.999], [3.497, 9.936, 3.413], [7.465, 5.165, 7.563], [9.506, 0.043, 6.571], [8.115, 0.261, 10.428], [5.573, 7.805, 7.753]]}}, "run_times": ["r²SCAN response to a field in our DFT code, 4 runs (99 to 102 atoms): 29 to 33 s each on one H100."]}